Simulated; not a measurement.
{"about": "The threshold displacement energy is the least kinetic energy that one atom of a crystal has to be given for a defect to be left behind. It decides which ions and electrons damage the crystal in plasma etching, ion implantation and electron microscopy, and it depends strongly on the direction of the kick.", "case": "Ge, bonded to 4 Si, in SiGe (zinc blende structure), kicked in one direction (about 3° off [−1 −1 −1], 3° from pointing at a bonded neighbour)", "series": ["Displacing Ge, bonded to 4 Si, in SiGe (zinc blende structure), as the kick's direction (indexed in cubic axes) changes", "Displacing an atom X, bonded to 4 A, in crystals AX of the zinc blende structure, with the kick's direction fixed (about 3° off [−1 −1 −1], 3° from pointing at a bonded neighbour), as the crystal changes"], "method": "Born–Oppenheimer molecular dynamics in r²SCAN, in VASP (plane waves to 300 eV, the PAW files Si, Ge, one mean-value k-point, no spin, and Gaussian smearing of 0.1 eV), in a cell of 144 atoms at the lattice constants of r²SCAN. One atom of the relaxed crystal is given the kick, and our own velocity Verlet integrator moves the atoms on VASP's forces. Friction on the half of the atoms that lie farthest from the kick stands in for the rest of the crystal. A trajectory ends once every atom is back on a site of its own element, though not necessarily its first one, or once the damage has stopped changing. What is left is then relaxed, and counts as damage if an atom is still out of place and the cell lies over 0.5 eV above the perfect one. The kick is raised in strides of 20%, or more while no atom gets far, and the first stride that leaves damage is halved. Where an atom first went over 1.8 bonds and came back, at under two thirds of the threshold, the kicks 9.5% on either side are tried too. This ordered crystal stands in for the alloy in chips, which is random.", "limits": "The nuclei are classical and start at rest, with no thermal or zero-point motion, which would blur the threshold. The electrons stay in their lowest state without spin, so excited states and doping play no part. The cell as a whole is neutral, though a vacancy and an interstitial in it can take opposite charges. Damage counts as lasting if it's still there at the end, however small the barrier to its healing, so much of it may not survive at room temperature. A stronger kick doesn't always leave more damage, and a narrow window of damage can be missed between the kicks that were tried, or below them.", "tests_of_the_method": "The cell's size, the friction and the rules for ending a trajectory were tested without DFT, on 180 thresholds in eight classical models of Si, diamond, SiC, GaN, CdTe, quartz and MgO, against longer runs in cells of about 4,000 atoms with no friction, and with the damage relaxed in both. Of the thresholds for any damage, 60% were the same and 86% within 20%, but 8% differed by over a factor of 1.5, and those for a vacancy and an interstitial did about as well. In the same models a search in steps of 9.5% found a lower window of damage in a tenth of the cases, a median 30% lower. The PAW files' errors at short range are from two free atoms' energy in r²SCAN, in VASP at 400 eV, less that with all electrons, in PySCF. Of 24 relaxed vacancy–interstitial pairs that were drawn at random (in Al2O3, AlN, GaAs, Ge, MgO, Si3N4, SiC, SiGe, SiO2), and run for 0.5 ps at about 250 K, 24 lasted. ", "lab_check": "In tetrahedral semiconductors this method passed its check against measurements. It sets r²SCAN's least threshold for a vacancy and an interstitial, over 10 to 16 directions, against one study's least threshold for each atom, as measured by irradiation with electrons: Si in Si, 10.4 against 12.9 eV (−19%, Loferski and Rappaport, Phys. Rev. 111, 432 (1958)); Ge in Ge, 9.52 against 14.5 eV (−34%, Loferski and Rappaport, Phys. Rev. 111, 432 (1958)); C in diamond, 31.1 against 35 eV (−11%, Phys. Rev. B 14, 3690 (1976)); C in SiC (3C), 18 against 21 eV (−14%, Limoge, C. R. Physique 9, 370 (2008)); As in GaAs, 10.4 against 10 eV (+4%, Barry et al., IEEE Trans. Nucl. Sci. 37, 1726 (1990)); P in InP, 10.4 against 8 eV (+30%, Massarani and Bourgoin, Phys. Rev. B 34, 2470 (1986)); Ga in GaN, 23.7 against 19 eV (+25%, IEEE Trans. Nucl. Sci. (2002)). The median error is 19%, against a pass mark of 25%. Of the 13 pairs whose measured values differ by a factor of 1.5 or more, 11 are in the right order, against a mark of 80%, and the error in their log ratios is 32% of those ratios' size, against a mark of 50%. Our rule for an empty site was changed after InP's first results had been seen. That is 7 of the 14 atoms that were planned, and the rest were left out for their cost and their little use in chips. Indium in InP wasn't among them, as its two measurements disagree (3 to 4 eV, and 6.7), but our 10.4 eV is at least 55% over both, and with 6.7 the pairs' order would just miss its mark. Our damage may be among any element and has to last only a picosecond or less, whereas a measurement is put down to one element, and sees only defects that last far longer.", "crystal_in_r²SCAN": {"name": "SiGe (zinc blende structure)", "axes_in_which_directions_are_indexed_Å": {"a": [5.553, 0.0, 0.0], "b": [0.0, 5.553, 0.0], "c": [0.0, 0.0, 5.553]}, "volume_per_atom_Å³": 21.41, "masses_Da": {"Si": 28.08, "Ge": 72.63}, "shortest_distance_between_the_supercell's_images_Å": 16.2, "the_struck_atom's_bonds_Å": {"Si": [2.4, 2.4, 2.4, 2.4]}, "the_struck_atom's_Bader_charge": -0.37, "mean_Bader_charges": {"Si": 0.37, "Ge": -0.37}}, "direction": {"name": "about 3° off [−1 −1 −1], 3° from pointing at a bonded neighbour", "unit_vector": [-0.535, -0.607, -0.587], "atoms_near_its_line": [{"element": "Si", "ahead_Å": 2.4, "aside_Å": 0.13}, {"element": "Ge", "ahead_Å": 3.12, "aside_Å": 2.39}, {"element": "Ge", "ahead_Å": 3.17, "aside_Å": 2.31}, {"element": "Ge", "ahead_Å": 3.32, "aside_Å": 2.1}]}, "threshold_displacement_energy_in_r²SCAN": {"for_any_lasting_damage": {"eV": 11.4, "between_eV": [10.9, 11.9]}, "for_a_vacancy_and_an_interstitial": {"eV": 11.4, "between_eV": [10.9, 11.9]}, "about": "Each is the middle of the two kicks that it lies between. The second needs an empty site: one that is left over when as many sites as possible are each given an atom of their own, within 0.8 of their shortest bond, or 0.65 for an atom of another element that has a nearer site. The second is usually sought up to three times the first, or 153 eV. The first also counts switched bonds and swapped atoms, if they cost over 0.5 eV. Either counts damage among any of the crystal's elements, and not only the struck one."}, "kicks_tried_in_r²SCAN": [{"kick_eV": 6.91, "outcome": "no damage: the crystal healed", "farthest_move_of_the_struck_atom_Å": 1.41, "most_kinetic_energy_of_another_atom_eV": 4.0, "fs": 340, "steps": 88, "drift_in_energy_as_percent_of_the_kick": 0.1}, {"kick_eV": 8.29, "outcome": "no damage: the crystal healed", "farthest_move_of_the_struck_atom_Å": 1.96, "most_kinetic_energy_of_another_atom_eV": 4.4, "fs": 445, "steps": 120, "drift_in_energy_as_percent_of_the_kick": 0.2}, {"kick_eV": 9.95, "outcome": "no damage: the crystal healed", "farthest_move_of_the_struck_atom_Å": 2.21, "most_kinetic_energy_of_another_atom_eV": 5.3, "fs": 486, "steps": 132, "drift_in_energy_as_percent_of_the_kick": 0.1}, {"kick_eV": 10.9, "outcome": "no damage: the crystal healed", "farthest_move_of_the_struck_atom_Å": 1.38, "most_kinetic_energy_of_another_atom_eV": 6.0, "fs": 321, "steps": 94, "drift_in_energy_as_percent_of_the_kick": -0.1}, {"kick_eV": 11.9, "outcome": "damage (empty sites: 1 Si; atoms midway into an empty site, as part of a split vacancy: 1 Si; atoms between sites or sharing one: 1 Si; atoms on another element's site: 1 Ge)", "farthest_move_of_the_struck_atom_Å": 1.94, "most_kinetic_energy_of_another_atom_eV": 6.6, "stored_energy_eV": 7.41, "fs": 462, "steps": 114, "drift_in_energy_as_percent_of_the_kick": 0.1}], "course_of_the_weakest_damaging_kick_in_r²SCAN": {"kick_eV": 11.9, "columns": ["fs", "the struck atom's distance from its site, Å", "its kinetic energy, eV", "the cell's potential energy, eV"], "rows": [[7.07, 0.39, 10.49, 1.34], [9.2, 0.5, 9.36, 2.32], [13.92, 0.71, 5.98, 4.44], [19.23, 0.89, 2.75, 4.49], [26.51, 1.04, 1.0, 3.81], [40.28, 1.21, 0.31, 5.29], [58.99, 1.33, 0.11, 8.14], [89.66, 1.46, 0.06, 9.61], [134.06, 1.61, 0.06, 9.71], [198.65, 1.71, 0.01, 9.27], [298.02, 1.57, 0.0, 9.68], [447.07, 1.89, 0.06, 9.06]], "highest_potential_energy": {"eV": 9.87, "as_percent_of_the_kick": 83, "fs": 119.3, "the_struck_atom's_distance_from_its_site_Å": 1.57}, "most_kinetic_energy_of_another_atom": {"element": "Si", "eV": 6.63, "fs": 26.5}, "closest_approaches_Å": {"Ge–Ge": 2.39, "Ge–Si": 1.82, "Si–Si": 2.41}, "error_of_the_PAW_files_for_two_free_atoms_that_close_as_percent_of_the_kick": {"Ge–Si": 0.5}}, "what_it_leaves_in_r²SCAN": {"kick_eV": 11.9, "the_struck_atom_ends": "on a site of Si, 2.1 Å from its start", "empty_sites": [{"element": "Si", "from_the_struck_atom's_site_Å": 2.4}], "atoms_out_of_place": 3, "those_atoms": [{"atom": "another Si (number 118)", "moved_Å": 4.83, "nearest_site": "Ge", "from_that_site_Å": 2.38, "from_the_nearest_empty_site_or_its_periodic_image_Å": 8.35, "neighbours_Å": [["Ge", 2.54], ["Ge", 2.55], ["Ge", 2.55], ["Ge", 2.55]]}, {"atom": "the struck Ge (number 1)", "moved_Å": 2.1, "nearest_site": "Si", "from_that_site_Å": 0.34, "from_the_nearest_empty_site_or_its_periodic_image_Å": 3.59, "neighbours_Å": [["Ge", 2.46], ["Ge", 2.46], ["Ge", 2.52], ["Si", 2.62]]}, {"atom": "another Si (number 12)", "moved_Å": 1.4, "nearest_site": "Ge", "from_that_site_Å": 1.01, "from_the_nearest_empty_site_or_its_periodic_image_Å": 1.4, "neighbours_Å": [["Si", 2.55], ["Si", 2.55], ["Ge", 2.62], ["Ge", 2.78], ["Ge", 2.83], ["Ge", 2.84]], "note": "It's the middle of a split vacancy."}], "atoms_that_took_a_like_atom's_site": 0, "stored_energy_eV": 7.41, "stored_as_percent_of_the_kick": 62}, "energies_by_method": {"about": "Single points in VASP, without spin, on the r²SCAN structures from the kick of 11.9 eV, each less the perfect cell's energy in the same method. They show how far the methods agree on the energies behind the threshold, and aren't thresholds themselves.", "potential_energy_of_its_highest_frame": {"r²SCAN": {"eV": 9.87}, "PBEsol": {"eV": 8.06, "percent_over_r²SCAN": -18.4}, "RPBE": {"eV": 8.38, "percent_over_r²SCAN": -15.1}, "HSE06": {"eV": 10.19, "percent_over_r²SCAN": 3.2}, "with_other_settings": {"r²SCAN on four k-points": {"eV": 9.87, "percent_over_r²SCAN": 0.0}, "r²SCAN at 500 eV, with the PAW files Si_GW, Ge_d_GW": {"eV": 9.84, "percent_over_r²SCAN": -0.3}}, "the_methods_agree_on_its_sign": true}, "energy_stored_in_the_relaxed_damage": {"r²SCAN": {"eV": 7.41}, "PBEsol": {"eV": 5.76, "percent_over_r²SCAN": -22.2}, "RPBE": {"eV": 5.94, "percent_over_r²SCAN": -19.9}, "HSE06": {"eV": 7.59, "percent_over_r²SCAN": 2.4}, "with_other_settings": {"r²SCAN on four k-points": {"eV": 7.41, "percent_over_r²SCAN": -0.1}, "r²SCAN at 500 eV, with the PAW files Si_GW, Ge_d_GW": {"eV": 7.4, "percent_over_r²SCAN": -0.1}}, "the_methods_agree_on_its_sign": true}, "spin": "In r²SCAN, a start from parallel moments on the atoms around the damage finds no lower state with spin."}, "projectiles_from_r²SCAN's_threshold_for_any_damage": {"about": "The least energy with which each could hand a free atom of this element 11.4 eV, in one head-on collision. These aren't a real ion's thresholds: it loses energy on its way in and pushes on several atoms at once, but in a compound can hand on more by way of another element's atom.", "ions_eV": {"H": 211.0, "He": 57.6, "B": 25.3, "F": 17.3, "Ar": 12.4, "As": 11.4, "Xe": 12.4}, "electron_keV": 293.0}, "further_tests": ["In one r²SCAN trajectory at about 240 K, the relaxed damage from the kick of 11.9 eV was still there after 0.5 ps."], "structures": {"about": "Lengths are in Å, positions are Cartesian, and atoms are counted from 0.", "primitive_cell": {"symbols": ["Si", "Ge"], "cell": [[0.0, 2.7765, 2.7765], [2.7765, 0.0, 2.7765], [2.7765, 2.7765, 0.0]], "positions": [[5.5531, 2.7765, 2.7765], [1.3883, 1.3883, 1.3883]]}, "struck_atom_of_the_primitive_cell": 1, "supercell_in_primitive_vectors": [[-5, 2, 2], [-2, 5, -1], [2, 1, -5]], "struck_atom_of_the_supercell": {"number": 1, "starts_at": [15.271, -9.718, -1.388]}, "supercell_after_the_kick_of_11.9_eV": {"symbols": ["Si", "Ge", "Si", "Ge", "Si", "Ge", "Si", "Ge", "Si", "Ge", "Si", "Ge", "Si", "Ge", "Si", "Ge", "Si", "Ge", "Si", "Ge", "Si", "Ge", "Si", "Ge", "Si", "Ge", "Si", "Ge", "Si", "Ge", "Si", "Ge", "Si", "Ge", "Si", "Ge", "Si", "Ge", "Si", "Ge", "Si", "Ge", "Si", "Ge", "Si", "Ge", "Si", "Ge", "Si", "Ge", "Si", "Ge", "Si", "Ge", "Si", "Ge", "Si", "Ge", "Si", "Ge", "Si", "Ge", "Si", "Ge", "Si", "Ge", "Si", "Ge", "Si", "Ge", "Si", "Ge", "Si", "Ge", "Si", "Ge", "Si", "Ge", "Si", "Ge", "Si", "Ge", "Si", "Ge", "Si", "Ge", "Si", "Ge", "Si", "Ge", "Si", "Ge", "Si", "Ge", "Si", "Ge", "Si", "Ge", "Si", "Ge", "Si", "Ge", "Si", "Ge", "Si", "Ge", "Si", "Ge", "Si", "Ge", "Si", "Ge", "Si", "Ge", "Si", "Ge", "Si", "Ge", "Si", "Ge", "Si", "Ge", "Si", "Ge", "Si", "Ge", "Si", "Ge", "Si", "Ge", "Si", "Ge", "Si", "Ge", "Si", "Ge", "Si", "Ge", "Si", "Ge", "Si", "Ge", "Si", "Ge"], "cell": [[11.1062, -8.3296, -8.3296], [11.1062, -8.3296, 8.3296], [-11.1062, -8.3296, 8.3296]], "positions": [[19.32, -8.41, -0.08], [13.94, -10.87, -2.54], [19.44, -11.11, 2.77], [15.27, -12.48, 1.4], [19.44, -13.88, 5.56], [15.27, -15.26, 4.16], [22.21, -11.12, 5.56], [18.05, -12.5, 4.16], [19.45, -16.65, 8.34], [15.27, -18.06, 6.92], [13.85, -5.57, -2.78], [9.71, -6.93, -4.16], [14.75, -9.11, -0.77], [9.76, -9.69, -1.37], [16.66, -5.57, 0.03], [12.75, -7.19, -1.38], [13.85, -11.11, 2.76], [9.71, -12.49, 1.4], [16.66, -8.3, 2.76], [12.75, -9.72, 1.14], [13.88, -13.87, 5.55], [9.71, -15.28, 4.16], [16.67, -11.09, 5.53], [12.49, -12.49, 4.17], [19.43, -8.34, 5.57], [15.27, -9.72, 4.14], [13.89, -16.66, 8.33], [9.71, -18.07, 6.92], [16.66, -13.86, 8.34], [12.51, -15.3, 6.92], [19.47, -11.14, 8.34], [15.29, -12.49, 6.92], [13.88, -19.44, 11.11], [9.71, -20.83, 9.71], [11.24, -5.69, -0.07], [6.94, -6.93, -1.38], [8.33, -11.1, 2.78], [4.16, -12.5, 1.39], [11.25, -8.39, 2.63], [6.94, -9.7, 1.4], [13.95, -5.68, 2.65], [9.78, -6.96, 1.37], [8.33, -13.9, 5.55], [4.16, -15.25, 4.18], [11.1, -11.09, 5.54], [6.95, -12.49, 4.17], [13.89, -8.32, 5.52], [9.78, -9.69, 4.1], [16.66, -5.55, 5.55], [12.51, -6.95, 4.1], [11.11, -13.88, 8.28], [6.9, -15.24, 6.92], [13.95, -11.01, 8.25], [9.7, -12.47, 6.93], [16.68, -8.33, 8.33], [12.47, -9.67, 6.91], [11.11, -16.71, 11.1], [6.9, -18.08, 9.75], [13.93, -13.84, 11.15], [9.62, -15.36, 9.63], [5.55, -8.32, 2.8], [1.4, -9.74, 1.36], [8.36, -5.57, 2.76], [4.17, -6.93, 1.39], [11.11, -2.81, 2.77], [6.95, -4.16, 1.41], [5.56, -11.13, 5.57], [1.38, -12.49, 4.16], [8.36, -8.32, 5.52], [4.18, -9.74, 4.17], [11.11, -5.56, 5.52], [6.95, -6.91, 4.17], [8.33, -11.09, 8.32], [4.16, -12.52, 6.94], [11.09, -8.28, 8.32], [6.96, -9.71, 6.91], [13.89, -5.55, 8.32], [9.68, -6.89, 6.93], [8.28, -13.88, 11.11], [4.16, -15.5, 9.49], [11.11, -11.05, 11.1], [6.93, -12.46, 9.7], [13.88, -8.31, 11.12], [9.7, -9.69, 9.7], [11.11, -13.89, 13.94], [6.93, -15.29, 12.53], [5.55, -2.76, 2.81], [1.47, -4.08, 1.32], [8.26, -0.01, 2.84], [4.18, -1.36, 1.41], [2.84, -8.41, 5.65], [-1.41, -9.73, 4.19], [5.55, -5.52, 5.57], [1.47, -7.02, 4.25], [8.27, -2.77, 5.56], [4.14, -4.06, 4.27], [2.78, -11.14, 8.34], [-1.33, -12.56, 6.96], [5.57, -8.33, 8.33], [1.36, -9.75, 6.99], [8.26, -5.48, 8.32], [4.18, -6.92, 6.97], [11.1, -2.79, 8.31], [6.8, -4.03, 6.99], [5.55, -11.11, 11.11], [1.4, -12.56, 9.7], [8.33, -8.31, 11.11], [4.17, -9.72, 9.71], [11.1, -5.55, 11.1], [6.94, -6.93, 9.72], [8.26, -11.01, 13.97], [4.16, -12.56, 12.43], [11.12, -8.29, 13.88], [6.91, -9.69, 12.49], [8.33, -13.88, 16.68], [4.17, -15.28, 15.26], [5.56, 2.77, 2.78], [1.39, 1.4, 1.39], [-0.02, -5.56, 2.76], [-1.46, -4.08, 4.25], [5.3, 0.01, 5.78], [1.39, -1.36, 4.19], [-0.02, -8.34, 8.37], [-4.15, -9.75, 6.95], [2.77, -5.54, 8.35], [-1.4, -6.96, 6.97], [5.31, -2.55, 8.34], [1.38, -4.15, 6.96], [2.78, -8.34, 11.11], [-1.42, -9.73, 9.77], [5.55, -5.55, 11.1], [1.39, -6.94, 9.73], [2.79, -11.14, 13.85], [-1.41, -12.49, 12.5], [5.54, -8.31, 13.89], [1.39, -9.74, 12.48], [5.54, -11.09, 16.68], [1.39, -12.51, 15.25], [0.01, -2.78, 8.37], [-4.19, -4.17, 6.97], [-0.01, -5.55, 11.11], [-4.16, -6.94, 9.73], [-0.01, -8.35, 13.87], [-4.31, -9.67, 12.63]]}}, "run_times": ["r²SCAN relaxation of the crystal's own cell in VASP (2 atoms): 33 s on 16 vCPUs (AMD EPYC).", "r²SCAN relaxation in VASP (144 atoms): 229 s on 32 vCPUs (AMD EPYC).", "a leg of a r²SCAN trajectory in VASP, 8 runs (144 atoms): 704 to 3,654 s each on 32 vCPUs (AMD EPYC, Intel Xeon).", "r²SCAN relaxation after a trajectory, in VASP (144 atoms): 487 s on 32 vCPUs (AMD EPYC).", "single points in VASP (r²SCAN, PBEsol, RPBE), 3 runs (144 atoms): 121 to 158 s each on 32 vCPUs (AMD EPYC).", "single point in VASP (r²SCAN), 7 runs (144 atoms): 197 to 550 s each on 32 vCPUs (AMD EPYC, Intel Xeon).", "single points in VASP (r²SCAN, HSE06), 3 runs (144 atoms): 1,211 to 1,380 s each on 32 vCPUs (AMD EPYC, Intel Xeon).", "r²SCAN single point in VASP, with Bader's charges by critic2 (144 atoms): 173 s on 32 vCPUs (AMD EPYC)."]}